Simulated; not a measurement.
{"formula": "BaSrPd2In4", "space_group": "Amm2", "property": "optical response and colour of a metal", "method": {"name": "r²SCAN", "program": "dft", "known_error": "In our tests on 21 metals, its reflectance near 633 nm missed the measured one by 4 percentage points in the median, but by 19 to 28 in copper, TiN and AuAl₂, and in an earlier test by 38 in VN."}, "notes": ["The spectrum is that of independent particles, without local fields or spin–orbit coupling. The free electrons' damping isn't calculated, but taken as 0.1 eV. The transitions between bands are smeared by 0.1 eV, and their lifetimes, which would smooth peaks and dips, are left out.", "A reflectance is a flat surface's at normal incidence, and the colour is that of its mirror reflection in daylight. They and ε are means over polarisations. The film is free-standing and has that mean ε, and the sunlight is AM1.5G. The sphere is far smaller than the wavelength, and a value for a range is a mean over photon energy.", "The lowest plasmon is taken as the first energy at which ε₁ rises through zero with an ε₂ under 2, or under 5 if that zero is sharp. The strongest peak of energy loss can lie far higher. Over 8 eV ε₁ often grazes zero, so the plasmon can be many eV wide, and another zero could have counted. Its energy hasn't been tested against measurement."], "structure": {"cell": {"a": 8.04, "b": 4.56, "c": 11.341}, "sites": [["Ba", "2a", 0, 0, 0], ["Sr", "2b", 0.5, 0, 0.1068], ["Pd", "2a", 0, 0, 0.275], ["Pd", "2b", 0.5, 0, 0.8314], ["In", "4c", 0.1988, 0, 0.714], ["In", "4c", 0.3102, 0, 0.3918]], "relaxed_in": "r²SCAN", "starting_structure": "a calculated one from the Open Quantum Materials Database"}, "values": {"unscreened_plasma_energy_of_free_electrons_eV": 3.9, "least_unscreened_plasma_energy_over_polarisations_eV": 3.73, "polarisation_of_plasmon_and_onset": "none, as they are those of the mean ε", "lowest_plasmon_eV": 10.84, "interband_onset_eV": null, "reflectance_percent": {"450 nm": 53, "550 nm": 53, "633 nm": 51, "650 nm": 51}, "permittivity_at_633_nm": {"ε1": -1.6, "ε2": 16}, "interband_ε2": {"0.5 eV": 51, "0.75 eV": 36, "1 eV": 34, "1.25 eV": 26, "1.5 eV": 17, "2 eV": 16, "3 eV": 11, "5 eV": 4.2}, "plasmonic_quality_−ε1/ε2_at_633_nm": 0.1, "colour_CIELAB": {"L*": 77, "a*": -1, "b*": -1, "C*": 1}, "sunlight_absorbed_by_an_opaque_piece_percent": 41, "daylight_through_a_10_nm_film_percent": 29, "width_of_hyperbolic_range_eV": 0.0, "absorption_of_a_small_sphere_in_water_um2_per_um3": {"400 to 700 nm": 19, "700 to 1350 nm": 6.6}, "mean_interband_ε2_from_800_to_2500_nm": 31}, "ground_state": {"method": "r²SCAN", "program": "dft", "energy_above_hull_meV_per_atom": 8, "magnetic_order": "none"}, "notes_on_the_results": {"notes": ["The free electrons' plasma energy is 3.90 eV (4.0 along a, 3.9 along b and 3.7 along c). With the transitions between bands, the lowest plasmon lies at 10.84 eV, where the mean ε₁ rises through zero and ε₂, with the free electrons' part, is 0.76.", "The mean ε₂ of the transitions between bands is already over 1 at 0.3 eV, the lowest energy that is looked at, so no onset is given. A clear window, in which it stays under 1 just above the plasmon, is looked for only where the plasmon lies under 5 eV.", "At 633 nm, by axis, ε is −0.14 + 12i along a, −0.89 + 14i along b and −3.7 + 21i along c. Depending on the polarisation, it reflects 46% along a, 49% along b and 58% along c, a contrast of 12 points.", "The absorption of a small sphere of it in water has no strong, clear peak between 0.5 and 5 eV, but rises to 98 μm² per μm³ by 5 eV. The sphere's plasmon needs ε₁ near −3.5 and a small ε₂.", "From 1.99 eV to 2.47 eV, ε₁ is negative for one polarisation and positive for another, and that is the widest of several such stretches. But to count as hyperbolic it has to be larger in size than ε₂ in both, and no such range is 0.05 eV wide. Within that stretch it comes nearest at 2.30 eV, where ε is 1.2 + 14i along a, −1.2 + 15i along b and −7.7 + 15i along c."]}, "run_times": {"this_property": ["r²SCAN single point with independent-particle optics (8 atoms, 288 k-points, 144-point k-mesh for the optics, 134 bands, k·p interpolation between the k-points): 2.9 min on 4 vCPUs (AMD EPYC)."]}}